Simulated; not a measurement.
{"material": "amorphous Hf₅₁Mg₃₈Si₁₁ oxide", "family": "amorphous high-κ oxides", "design": {"base": "Hf", "second": "Mg", "second_percent": 38, "third": "Si", "third_percent": 11, "fourth": null, "fourth_percent": 0, "nitrogen": 0}, "nominal_atomic_percent": {"Hf": 19.47, "Mg": 14.5, "O": 61.83, "Si": 4.2}, "method": "One cell of this glass, which learned potentials quenched from the melt and DFT then relaxed. One cell's values scatter about the glass's. Springs kept the hot anions from pairing. So fast a quench leaves more disorder than a real glass has, and the composition may really crystallise or unmix. VASP then calculated the cells in r²SCAN+rVV10 at one k-point, without spin. A cell counts as relaxed if no force is over 0.15 eV/Å. A learned potential proposes how the ions follow a strain or a field, and directions in which it slides are pinned. That can leave one cell's modulus a fifth too high. The moduli are Voigt's averages, an upper bound. Neighbours are counted within 1.32 times the cation's usual distance to its three nearest anions, and their means are over the cations. The mean bond length averages each kind of bond's median. The formation energy is from the elements' crystals and molecules, whose runs had their own cutoff and k-meshes, with no correction. The electrons' responses are plain r²SCAN's. The spectrum is of independent electrons on a finer mesh, with the empty bands raised by HSE06's shift. Tauc's line is fitted where α is 30,000 to 200,000 per cm, and no gap is given where it ends well below the cells' lowest transitions. The index is at 633 nm, from ε∞ in a finite field, with that spectrum's dispersion.", "check_against_measurements": {"summary": "Against measurements on dense films and bulk glasses of oxides and oxynitrides, this method's mean error, and its root-mean-square error in a change, were: density 1% low and 5% (45 cases); Young's modulus 18% low and 21% (29 cases); index 1% high and 3% (34 cases); dielectric constant κ 3% low and 37% (76 cases); Tauc gap 13% low and 23% (31 cases, and 1 with no value). Over amorphous materials of all sorts, they were 1% high and 2% for 50 bond lengths, and 1% high and 13% for 53 coordination numbers. No formation energy or thermal conductivity was compared.", "properties": {"density": {"bar": "met", "least_change_taken_as_resolved": "12%"}, "Young's modulus": {"bar": "missed, with an error in a change of 21% (23% among films), against a bar of 11% and 64% for predicting no change", "least_change_taken_as_resolved": "26%"}, "refractive index": {"bar": "missed, with an error in a change of 4.1% among films, against a bar of 3.5% and 19% for predicting no change", "least_change_taken_as_resolved": "7%"}, "dielectric constant κ": {"bar": "missed, with an error in a change of 37% (45% among films), against a bar of 15% and 90% for predicting no change", "least_change_taken_as_resolved": "57%"}, "Tauc gap": {"bar": "missed, with an error in a change of 23%, against a bar of 9% and 39% for predicting no change", "least_change_taken_as_resolved": "26%"}, "mean bond length": {"bar": "missed, with an error in a change of 2.7% among films, against a bar of 2% and 22% for predicting no change", "least_change_taken_as_resolved": "4%"}, "mean coordination number": {"bar": "missed, with an error in a change of 13% (15% among films), against a bar of 10% and 69% for predicting no change", "least_change_taken_as_resolved": "17%"}}}, "atoms_in_the_cell": {"Hf": 19, "Mg": 14, "O": 60, "Si": 4}, "density_g_per_cm3": 6.811, "youngs_modulus_gpa": 112.916, "mean_coordination": 5.405, "mean_bond_length_angstrom": 2.029, "formation_energy_ev_per_atom": -3.412, "static_dielectric_constant": 14.636, "refractive_index": 1.894, "tauc_gap_ev": 5.789, "bulk_modulus_gpa": 96.427, "shear_modulus_gpa": 43.268, "electronic_dielectric_constant": 3.501, "hse06_gap_between_levels_at_gamma_ev": 5.71, "failures": [], "structure_from_the_learned_potential": {"cubic_cell_side_angstrom": 10.559, "positions_angstrom": {"Hf": [[4.874, 1.963, 4.453], [0.14, 10.266, 1.091], [7.77, 1.498, 9.763], [9.81, 2.968, 7.586], [3.51, 9.828, 3.342], [4.443, 3.906, 10.268], [3.289, 0.675, 10.494], [0.678, 6.316, 7.037], [1.674, 7.155, 2.118], [0.452, 10.48, 7.945], [8.053, 4.77, 9.597], [2.081, 3.244, 6.102], [10.169, 7.302, 9.934], [10.248, 0.908, 4.316], [1.186, 4.064, 10.539], [7.799, 3.223, 4.535], [6.215, 8.869, 5.051], [2.928, 8.141, 9.839], [2.031, 2.625, 2.623]], "Mg": [[8.496, 8.284, 7.269], [5.646, 9.685, 8.199], [3.565, 6.622, 5.209], [3.847, 5.438, 7.844], [5.486, 2.444, 7.433], [0.371, 8.523, 4.666], [9.754, 5.383, 2.03], [5.956, 6.873, 9.745], [9.313, 2.499, 1.625], [8.474, 6.39, 4.638], [6.731, 4.363, 1.958], [7.76, 0.975, 6.766], [8.78, 8.288, 2.516], [5.568, 7.336, 2.42]], "O": [[4.228, 7.013, 8.934], [7.865, 3.174, 8.304], [5.251, 5.468, 2.836], [9.577, 6.076, 8.411], [2.281, 9.653, 7.727], [4.636, 8.978, 6.564], [1.314, 0.1, 9.915], [2.695, 4.545, 9.389], [2.462, 5.241, 6.458], [0.833, 0.989, 2.487], [2.171, 7.82, 5.956], [9.924, 7.257, 5.857], [8.796, 1.91, 3.355], [0.305, 3.692, 1.907], [9.418, 1.003, 0.412], [6.399, 7.981, 0.822], [2.816, 10.304, 5.184], [8.292, 4.773, 3.208], [3.2, 4.257, 1.603], [9.132, 2.123, 5.813], [3.544, 1.343, 2.988], [7.149, 7.286, 6.174], [5.045, 5.784, 6.241], [7.826, 3.185, 0.483], [8.935, 8.802, 0.576], [0.037, 10.219, 5.897], [0.176, 4.381, 6.533], [4.955, 3.933, 8.415], [6.949, 10.541, 0.217], [7.532, 9.75, 6.223], [9.814, 9.782, 3.178], [6.089, 5.059, 0.149], [4.151, 9.753, 9.455], [8.757, 6.077, 0.4], [7.135, 8.527, 9.02], [5.434, 0.003, 4.166], [6.868, 5.81, 8.277], [7.604, 4.858, 5.825], [4.523, 8.111, 3.916], [6.169, 2.99, 3.326], [1.135, 2.455, 4.518], [1.086, 2.025, 7.447], [0.962, 8.42, 0.572], [2.117, 2.325, 0.518], [10.229, 6.991, 3.037], [7.261, 7.829, 3.602], [2.698, 6.008, 3.514], [6.48, 2.172, 5.75], [0.741, 5.916, 0.673], [9.97, 8.849, 8.513], [3.38, 7.258, 1.033], [1.79, 8.745, 3.272], [6.425, 0.931, 8.259], [3.461, 3.673, 4.044], [3.855, 2.318, 6.245], [1.423, 7.087, 8.802], [10.1, 3.706, 9.52], [4.801, 2.012, 10.487], [9.224, 1.015, 8.296], [3.208, 9.953, 1.345]], "Si": [[3.77, 4.908, 2.988], [6.592, 5.841, 6.666], [2.996, 9.213, 6.363], [7.351, 9.015, 0.027]]}}, "structure_relaxed_by_dft": {"cubic_cell_side_angstrom": 10.541, "positions_angstrom": {"Hf": [[4.864, 1.949, 4.439], [0.139, 10.235, 1.1], [7.743, 1.505, 9.761], [9.797, 2.967, 7.583], [3.5, 9.811, 3.327], [4.447, 3.921, 10.251], [3.31, 0.691, 10.488], [0.676, 6.311, 7.023], [1.67, 7.144, 2.113], [0.456, 10.468, 7.947], [8.047, 4.769, 9.58], [2.073, 3.244, 6.093], [10.154, 7.286, 9.915], [10.224, 0.9, 4.316], [1.196, 4.056, 10.528], [7.779, 3.21, 4.53], [6.199, 8.848, 5.029], [2.913, 8.167, 9.821], [2.015, 2.615, 2.629]], "Mg": [[8.5, 8.292, 7.221], [5.641, 9.665, 8.17], [3.555, 6.604, 5.205], [3.84, 5.442, 7.842], [5.458, 2.429, 7.42], [0.353, 8.506, 4.646], [9.74, 5.374, 2.034], [5.943, 6.874, 9.726], [9.303, 2.489, 1.62], [8.452, 6.379, 4.626], [6.724, 4.354, 1.961], [7.749, 0.975, 6.77], [8.748, 8.262, 2.503], [5.529, 7.32, 2.397]], "O": [[4.214, 7.025, 8.922], [7.856, 3.175, 8.296], [5.236, 5.451, 2.827], [9.568, 6.049, 8.395], [2.282, 9.614, 7.728], [4.628, 8.949, 6.543], [1.328, 0.09, 9.9], [2.692, 4.538, 9.363], [2.464, 5.238, 6.452], [0.832, 0.973, 2.495], [2.153, 7.804, 5.936], [9.897, 7.251, 5.848], [8.783, 1.91, 3.347], [0.308, 3.681, 1.913], [9.408, 0.995, 0.409], [6.403, 7.961, 0.821], [2.816, 10.29, 5.171], [8.279, 4.766, 3.209], [3.185, 4.242, 1.589], [9.117, 2.116, 5.809], [3.536, 1.334, 2.961], [7.141, 7.279, 6.162], [5.037, 5.776, 6.233], [7.819, 3.192, 0.494], [8.932, 8.79, 0.564], [0.042, 10.195, 5.9], [0.182, 4.371, 6.515], [4.96, 3.935, 8.398], [6.94, 10.531, 0.244], [7.516, 9.745, 6.195], [9.773, 9.76, 3.173], [6.082, 5.064, 0.152], [4.157, 9.764, 9.428], [8.744, 6.077, 0.407], [7.131, 8.529, 8.999], [5.421, 10.534, 4.139], [6.86, 5.816, 8.272], [7.595, 4.841, 5.826], [4.496, 8.085, 3.912], [6.152, 2.981, 3.316], [1.125, 2.443, 4.52], [1.093, 2.022, 7.453], [0.972, 8.398, 0.555], [2.107, 2.308, 0.519], [10.211, 6.986, 3.035], [7.233, 7.797, 3.587], [2.679, 5.992, 3.51], [6.465, 2.157, 5.741], [0.739, 5.901, 0.684], [9.957, 8.827, 8.489], [3.38, 7.238, 1.035], [1.767, 8.752, 3.25], [6.415, 0.93, 8.252], [3.444, 3.66, 4.036], [3.837, 2.304, 6.233], [1.426, 7.07, 8.789], [10.088, 3.706, 9.511], [4.829, 2.031, 10.486], [9.209, 1.011, 8.289], [3.208, 9.903, 1.318]], "Si": [[3.755, 4.894, 2.977], [6.587, 5.835, 6.662], [2.987, 9.191, 6.348], [7.344, 9.007, 0.025]]}}, "run_times": ["melt and quench on the learned potential PET-MAD-S 1.6 (with VASP's single points, to correct its pressure), 6 runs (97 to 102 atoms): 5,229 to 5,907 s each on 4 vCPUs (AMD EPYC).", "r²SCAN+rVV10 relaxation in VASP, 6 runs (97 to 102 atoms): 261 to 494 s each on 16 vCPUs (AMD EPYC, Intel Xeon).", "r²SCAN response to a field in VASP, 4 runs (97 to 102 atoms): 828 to 1,333 s each on 16 vCPUs (AMD EPYC, Intel Xeon).", "r²SCAN+rVV10 force constants in VASP, 4 runs (97 to 102 atoms): 527 to 704 s each on 16 vCPUs (AMD EPYC, Intel Xeon).", "r²SCAN+rVV10 elastic constants in VASP, 6 runs (97 to 102 atoms): 849 to 1,782 s each on 16 vCPUs (AMD EPYC).", "HSE06 levels in VASP, 4 runs (97 to 102 atoms): 130 to 245 s each on 16 vCPUs (AMD EPYC, Intel Xeon).", "r²SCAN optical spectrum in VASP, 4 runs (97 to 102 atoms): 472 to 770 s each on 16 vCPUs (AMD EPYC)."]}